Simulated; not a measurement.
{"material": "amorphous Si₅₃B₂₂Ca₁₈Y₇ oxynitride with 30% N", "nominal_atomic_percent": {"B": 8.96, "Ca": 7.33, "N": 17.79, "O": 41.5, "Si": 21.58, "Y": 2.85}, "how_its_cells_were_made": "The learned potential PET-MAD-S 1.6 cooled 6 melts of about 101 atoms (starting temperature 4000 to 4400 K) at 110 to 120 K/ps, with its pressure corrected to DFT's, to 45% of their starting temperature, and then to 300 K in a few ps. VASP, in r²SCAN+rVV10 without spin, then relaxed each glass's atoms and volume at 0 K. Springs kept the hot anions from pairing. So fast a quench leaves more disorder than a real glass has, and the composition may really crystallise or unmix.", "caution": "Some of these results are doubtful; see the notes after them.", "cell": "Number 3 of 6. One cell's values scatter about the glass's.", "atoms_in_the_cell": {"B": 9, "Ca": 7, "N": 18, "O": 42, "Si": 22, "Y": 3}, "structure": {"method": "A learned potential's quench, last relaxed in r²SCAN+rVV10 by our DFT code.", "cubic_cell_side_angstrom": 10.842, "positions_angstrom": {"B": [[3.2, 2.95, 8.05], [3.58, 1.62, 6.22], [5.82, 8.44, 7.85], [1.72, 3.19, 6.05], [5.92, 3.16, 3.03], [2.37, 3.1, 1.29], [0.16, 5.46, 1.48], [4.42, 4.86, 4.51], [3.45, 6.7, 2.96]], "Ca": [[1.47, 1.25, 9.88], [5.6, 8.02, 2.75], [7.84, 8.91, 9.9], [7.9, 5.25, 1.04], [8.75, 8.31, 6.24], [10.12, 3.47, 3.76], [5.2, 0.89, 9.22]], "N": [[6.46, 8.79, 6.71], [1.23, 5.98, 0.94], [4.75, 3.58, 3.8], [4.12, 6.04, 3.86], [0.47, 8.12, 2.81], [8.8, 1.39, 5.11], [2.2, 3.81, 7.34], [2.41, 2.28, 2.47], [10.7, 1.34, 3.15], [5.8, 7.03, 8.3], [2.03, 10.47, 3.63], [3.15, 7.64, 2.07], [6.87, 0.62, 0.51], [4.38, 4.78, 5.99], [9.38, 9.77, 0.77], [4.33, 2.3, 7.32], [6.17, 3.52, 1.64], [2.72, 2.4, 5.32]], "O": [[6.27, 4.52, 7.76], [4.65, 9.35, 4.53], [0.37, 8.5, 7.49], [3.53, 5.53, 8.63], [6.9, 6.11, 5.68], [1.29, 3.09, 0.51], [5.73, 2.85, 10.27], [8.26, 2.1, 8.52], [5.26, 5.48, 10.63], [1.13, 8.54, 0.31], [1.73, 8.64, 5.33], [4.28, 0.95, 3.69], [8.2, 4.34, 4.2], [8.64, 6.92, 10.4], [7.11, 8.98, 1.41], [0.42, 3.31, 5.74], [7.35, 6.48, 2.9], [3.03, 2.74, 9.33], [0.29, 0.38, 7.35], [2.95, 8.68, 7.78], [9.03, 9.63, 8.11], [10.73, 5.89, 8.93], [3.48, 3.89, 0.88], [3.27, 10.55, 9.73], [10.21, 9.8, 4.48], [6.74, 2.15, 3.44], [7.22, 8.86, 4.27], [6.33, 0.32, 5.37], [0.27, 10.24, 9.64], [2.11, 6.48, 6.64], [8.44, 2.8, 0.32], [1.1, 0.19, 1.07], [8.33, 10.76, 2.93], [9.21, 6.85, 4.61], [3.86, 7.73, 10.04], [3.58, 0.27, 6.06], [6.59, 2.8, 5.94], [8.35, 6.42, 7.77], [5.29, 9.4, 8.76], [8.52, 4.58, 9.55], [9.94, 4.95, 1.96], [10.58, 2.93, 9.23]], "Si": [[7.14, 1.64, 4.94], [5.43, 3.57, 6.71], [10.6, 9.91, 8.13], [0.92, 9.19, 4.01], [3.52, 2.39, 3.78], [1.54, 7.59, 1.58], [6.81, 6.01, 7.3], [5.01, 3.97, 0.43], [3.68, 9.13, 9.17], [3.09, 5.27, 7.02], [4.65, 6.45, 9.43], [6.18, 9.55, 5.28], [6.9, 2.26, 0.57], [1.79, 8.08, 6.83], [7.92, 5.88, 4.36], [0.15, 9.82, 0.39], [3.54, 10.57, 4.46], [8.99, 3.02, 9.6], [7.9, 10.43, 1.37], [9.55, 0.45, 3.91], [1.32, 0.87, 2.58], [9.18, 6.03, 9.17]], "Y": [[1.38, 4.58, 9.72], [9.85, 2.02, 6.99], [8.94, 8.27, 2.86]]}}, "density": {"method": "The volume that VASP's r²SCAN+rVV10 gave after the learned potential's quench.", "known_error": "It was 4% from the measured density (root mean square) in 45 oxide glasses and dense films.", "g_per_cm3": 2.85}, "thermal_conductivity": {"method": "Calculated by the harmonic theory of Allen and Feldman, in r²SCAN+rVV10 without spin, by our plane-wave PAW DFT code. That relaxed the cell's atoms again at its volume, to 0.003 eV/Å, and found its force constants by perturbation theory, at 500 eV and Γ. They were interpolated to 4×4×4 wavevectors, with the long-ranged forces of the Born charges. A mode's diffusivity sums its couplings to the others by the heat flux, and we gave that sum's delta function a Gaussian's standard deviation of 1.5 meV, which is four spacings of the lower half of the modes. The modes have Bose–Einstein statistics, and the structure is frozen at every temperature. Anharmonicity, the long free paths of sound waves, any electrons' heat and a film's interfaces are left out.", "known_error": "It usually reads low, and it failed its check on films. For about 55 bulk oxide glasses at room temperature, it gave a median 0.8 of the measured value, and 0.65 to 1.1 for eight in ten. About a quarter of those were measured as diffusivities, which we multiplied by our own heat capacities. For 19 oxide and nitride films the median was 0.8 too, but that range was 0.5 to 1.6, and it predicted the changes between one laboratory's films no better than assuming none. In–Zn and In–Ga–Zn oxides read 0.45 to 0.75, and no oxide of Hf or Zr could be checked. Other temperatures are nearly unchecked, and the cold values can be much lower still, as Si₃N₄'s was at 100 K.", "at_300_k_w_per_m_k": 0.81, "along_x_y_and_z_at_300_k_w_per_m_k": [0.809, 0.856, 0.764], "by_temperature_w_per_m_k": {"100 K": 0.393, "150 K": 0.555, "200 K": 0.668, "250 K": 0.749, "300 K": 0.81, "400 K": 0.892, "500 K": 0.942, "600 K": 0.975}}, "dielectric_response": {"method": "Perturbation theory in r²SCAN+rVV10 by our DFT code, on a shifted 2×2×2 mesh, with the ions' part from the harmonic modes at Γ. One soft mode can dominate that part in a cell.", "known_error": "These weren't themselves checked against measurements. In 356 oxide cells both constants were a median 2% above those of a method in VASP, whose static constant erred by about 25% against measured oxides. That one was 1.6 to 1.8 times too high for five of nine films with much La or Zr, and only 0.4 to 0.6 of the four highest measured constants, those of Nb₂O₅, SrTa₂O₆, LaLuO₃ and a bismuth borate.", "electronic_dielectric_constant": 2.99, "static_dielectric_constant": 7.63, "mean_born_charges_e": {"B": 1.93, "Ca": 2.4, "N": -2.13, "O": -1.84, "Si": 3.22, "Y": 3.52}}, "notes_on_the_results": {"caution": ["In this cell, as last relaxed in r²SCAN+rVV10 by our DFT code, boron has only two neighbours within 2 Å at 2 of 9 sites. The learned potential's fast quench often leaves such atoms, which a real glass needn't have. In r²SCAN+rVV10, cells with them typically have a harmonic mode at 1,800 to 2,100 cm⁻¹, which cells without them lack."]}, "run_times": ["r²SCAN+rVV10 relaxation, perturbation theory with a field and Allen–Feldman sums in our DFT code (101 atoms): 477 s on 16 vCPUs (AMD EPYC)."]}